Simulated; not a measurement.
{"formula": "Pt2Te3", "space_group": "R-3m", "property": "electric field gradients and quadrupole couplings", "method": {"name": "r²SCAN+rVV10", "program": "dft", "known_error": "In our tests on 74 crystals, 83 quadrupole couplings of various elements lay typically 10% from the measured ones, and within 25% four times in five, though small ones can be far off."}, "notes": ["The gradients are for atoms at rest. Vzz is the tensor's principal value of largest size. A site's number counts its element's sites in the structure's order.", "Spin–orbit coupling is left out, which can move the gradients at and beside Pt and Te. In our tests it moved some heavy elements' by next to nothing, and Bi's in Bi₂Se₃ by over half."], "caution": "Some of these results are doubtful; see the notes after them.", "values": {"sites": {"Pt1": {"Vzz_1e21_V_per_m2": null}, "Pt2": {"Vzz_1e21_V_per_m2": null}, "Te1": {"Vzz_1e21_V_per_m2": -1.93, "asymmetry": 0.05, "Vzz_axis": "along c"}, "Te2": {"Vzz_1e21_V_per_m2": -0.3, "asymmetry": 0.08, "Vzz_axis": "along c"}, "Te3": {"Vzz_1e21_V_per_m2": -7.76, "asymmetry": 0.0, "Vzz_axis": "along c"}}}, "structure": {"cell": {"a": 4.012, "c": 51.646}, "sites": [["Pt", "6c", 0, 0, 0.0514], ["Pt", "6c", 0, 0, 0.1526], ["Te", "6c", 0, 0, 0.255], ["Te", "6c", 0, 0, 0.3585], ["Te", "6c", 0, 0, 0.4625]], "relaxed_in": "r²SCAN+rVV10", "starting_structure": "a calculated one from the Materials Project"}, "ground_state": {"method": "r²SCAN+rVV10", "program": "dft", "energy_above_hull_meV_per_atom": 0, "magnetic_order": "none"}, "notes_on_the_results": {"notes": ["In 10²¹ V/m², Vzz comes out as +7.66 (asymmetry 0.01) at Pt1 and +3.12 (asymmetry 0.01) at Pt2. That isn't given as a value, since it's what is left of large parts that cancel, on which our codes have disagreed.", "At Te1, a coarser mesh of k-points changes the gradient by 6%.", "At Te2, a coarser mesh of k-points changes the gradient by 17%.", "By Löwdin's projections, Te1's p orbital along the axis of Vzz holds 1.37 electrons, and the two across it 1.36 each on average; Te2's p orbital along the axis of Vzz holds 1.38 electrons, and the two across it 1.38 each on average; Te3's p orbital along the axis of Vzz holds 1.41 electrons, and the two across it 1.34 each on average. These counts move charge from anions to cations, so they compare only between sites with like neighbours, and to about 0.03 electron. So small an imbalance says little about the gradient.", "The remaining notes are on the crystal's structure and ground state.", "The crystal's relaxation began in space group C2/m with 10 atoms in the primitive cell, and ended within 0.03 Å of the higher symmetry of space group R-3m."]}, "run_times": {"this_property": ["r²SCAN+rVV10 single point with electric field gradients, 2 runs (10 atoms): 22 s (768 k-points) and 42 s (1,600 k-points) on 16 vCPUs (Intel Xeon).", "r²SCAN+rVV10 single point (10 atoms, 384 k-points): 23 s on 16 vCPUs (Intel Xeon).", "Together these used 23 vCPU-minutes."]}}